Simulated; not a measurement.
{"formula": "HfVGe", "space_group": "I4/mmm", "property": "surface energy and work function", "of": {"face": "(1 0 3)", "termination": "half a plane of V, with Ge at 0.33 Å beneath it as cut"}, "method": {"name": "r²SCAN on a slab", "program": "dft", "known_error": "In our r²SCAN tests on four faces of Fe and Ni, work functions were 0.25 to 1.0 eV too low, and Fe's mean surface energy matched measurement; other magnets' are untested."}, "notes": ["The slab was started in the crystal's magnetic order, and no other was tried at the face.", "The surface stress is rough: in our test on one face of a metal, it went from 0.8 to 1.9 N/m with the mesh and the thickness.", "The moments are sizes, for each element's outermost atoms, however deep those lie. Each is within a sphere whose radius is about 0.4 of its atom's shortest bond, so a change in that bond at the face changes the value by that alone.", "The cut leaves half of one plane on each side, and a face that ends in a whole plane can have very different values.", "The slab is bare and stoichiometric. A learned potential (PET-OMat) chose its cut and starting positions, from which r²SCAN relaxed it. A reconstruction may have been missed, and no other thickness was tried.", "The values leave out spin–orbit coupling."], "caution": "The crystal's structure or ground state is in some doubt; see the notes after the results.", "structure": {"cell": {"a": 3.724, "c": 14.387}, "sites": [["Hf", "4e", 0, 0, 0.1769], ["V", "4c", 0, 0.5, 0], ["Ge", "4e", 0, 0, 0.3709]], "relaxed_in": "r²SCAN", "starting_structure": "a calculated one from the Materials Project", "slab": {"atoms": 48, "thickness_A": 11.8, "surface_cell": {"a": 3.72, "b": 18.21, "gamma": 90.0}}}, "values": {"surface_energy_J_per_m2": 2.46, "work_function_eV": 4.21, "tensile_surface_stress_averaged_over_directions_N_per_m": 2.0, "outer_atoms_move_out_from_slab_middle_A": {"V": -0.07}, "moment_within_spheres_of_topmost_atoms_μB": {"V": 2.23}, "their_moment_within_spheres_in_the_crystal_μB": {"V": 1.13}}, "ground_state": {"method": "r²SCAN", "program": "dft", "energy_above_hull_meV_per_atom": 0, "magnetic_order": "antiferromagnetic"}, "notes_on_the_results": {"notes": ["The cut breaks 17.7 Hf–Ge (2.72 to 2.79 Å), 11.8 Hf–V (3.15 Å), 5.9 Hf–Hf (3.37 Å), 5.9 V–Ge (2.63 Å) and 5.9 V–V (2.63 Å) bonds per nm², for the two new faces together.", "Another cut of this face gives 2.47 J/m², as the mean of its two sides.", "The remaining notes are on the crystal's structure and ground state.", "Only some starts reach its moments, and DFT often gives such a metal moments that the real one lacks, so this one's may not be real."]}, "run_times": {"this_property": ["The learned potential PET-OMat, first guess at the structure, which DFT may not use (12 atoms): 14 s on 4 vCPUs (AMD EPYC).", "The learned potential PET-OMat, screening and relaxations of candidate slabs, 3 runs (at most 96 atoms): from 70 s (1 face) to 3.4 min (12 faces) on 16 vCPUs (AMD EPYC), summing to 5.8 min.", "r²SCAN relaxation in a fixed cell, 7 runs (spin-polarised, cell with vacuum): from 27 s (12 atoms, 100 k-points, 4 steps) to 9.0 min (48 atoms, 20 k-points, 6 steps) on 16 vCPUs (AMD EPYC), summing to 38 min.", "r²SCAN single point, 9 runs (spin-polarised): from 34 s (12 atoms, 1,125 k-points) to 6.4 min (48 atoms, 45 k-points, cell with vacuum) on 16 vCPUs (AMD EPYC), summing to 28 min.", "Together these used 19 vCPU-hours.", "These runs were for 6 cuts of its faces together."]}}